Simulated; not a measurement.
{"formula": "Pt6AuSn", "space_group": "P4/mmm", "property": "relaxed structure and formation energy", "method": {"name": "r²SCAN", "program": "our DFT code", "known_error": "On alloys and other crystals with few anions or none in our tests, it missed measured formation enthalpies by 0.05 eV per atom and volumes by 1.5% on average. Its competing phases and elements may have used any of our builds. Put on one zero, their energies agreed within 0.13 meV per atom in nine of ten, but about one magnetic run in fifty ended in another state."}, "notes": ["A learned potential took the relaxation's first steps, and DFT finished it. No distortion of lower symmetry was looked for, except any that an order of spins or orbitals brings, so the crystal may be unstable against one.", "The values with spin–orbit coupling rest on a further run, with no atom moved. All the others leave it out. In our tests on six compounds, our DFT code and VASP differed by 0.01 eV per atom on average in the coupling's effect on the formation energy.", "The hull is built from a list of measured and predicted phases of these elements, in the same method. Most of those were relaxed by a learned potential and then loosely by DFT, which in a few left the potential's cell as it was.", "In our tests the cohesive energies of 22 transition metals missed by 0.4 eV per atom on average, and a compound carries its elements' errors in proportion.", "The states at the Fermi level are averaged over about 0.1 eV.", "A label such as Pt1 counts that element's sites, in the structure's order.", "The formation energy is relative to fcc Pt, fcc Au and grey Sn.", "Our list of phases has no other structure of this formula, so none was compared.", "r²SCAN puts grey tin, the reference for Sn, about 0.1 eV per atom too far below white tin, the metal (against the real difference in Mehl et al., arXiv:2010.07168). So a metal's formation energy can be about 0.1 eV too high for each Sn atom, as our fit to measured intermetallics also finds, with a wide scatter. That changes its energy above the hull only where elemental Sn is a competing phase."], "values": {"formation_energy_eV_per_atom": -0.146, "energy_above_hull_meV_per_atom": 50, "cohesive_energy_eV_per_atom": 5.24, "band_gap_eV": 0.0, "states_at_fermi_level_per_eV_per_atom": 1.02, "unenhanced_sommerfeld_coefficient_mJ_per_K2_per_mol_of_atoms": 2.39, "density_g_per_cm3": 19.24, "volume_Å3_per_atom": 16.03, "magnetic_order": "none", "formation_energy_with_spin_orbit_eV_per_atom": -0.129, "band_gap_with_spin_orbit_eV": 0.0, "states_at_fermi_level_with_spin_orbit_per_eV_per_atom": 0.96, "dimensions_of_bonding": 3, "is_polar": false, "nearest_neighbours_Å": {"Pt–Pt": 2.82, "Pt–Sn": 2.82, "Pt–Au": 2.83}, "neighbours": {"Pt1": "4 Au at 2.83 Å and 8 Pt at 2.84 Å [cuboctahedron]", "Pt2": "8 Pt at 2.82 Å and 4 Sn at 2.83 Å [cuboctahedron]", "Pt3": "8 Pt (2 at 2.82, 4 at 2.83 and 2 at 2.84 Å), 2 Sn at 2.82 Å and 2 Au at 2.84 Å [cuboctahedron]", "Au": "12 Pt (4 at 2.83 and 8 at 2.84 Å) [cuboctahedron]", "Sn": "12 Pt (8 at 2.82 and 4 at 2.83 Å) [cuboctahedron]"}, "lowest_mixture_of_other_formulas": [{"formula": "Pt3Sn", "space_group": "Pm-3m", "share_of_atoms": 0.5, "formation_energy_eV_per_atom": -0.393, "structure_is_from": "the Materials Project"}, {"formula": "Pt", "share_of_atoms": 0.375}, {"formula": "Au", "share_of_atoms": 0.125}], "energy_above_that_mixture_meV_per_atom": 50}, "structure": {"cell": {"a": 4.002, "c": 8.007}, "sites": [["Pt", "1a", 0, 0, 0], ["Pt", "1b", 0, 0, 0.5], ["Pt", "4i", 0, 0.5, 0.2524], ["Au", "1c", 0.5, 0.5, 0], ["Sn", "1d", 0.5, 0.5, 0.5]], "relaxed_in": "r²SCAN", "before_relaxation": {"source": "a calculated one from the Alexandria database", "space_group": "P4/mmm", "cell": {"a": 4.054, "c": 8.004}, "sites": [["Pt", "1a", 0, 0, 0], ["Pt", "1b", 0, 0, 0.5], ["Pt", "4i", 0, 0.5, 0.2518], ["Au", "1c", 0.5, 0.5, 0], ["Sn", "1d", 0.5, 0.5, 0.5]]}}, "notes_on_the_results": {"notes": ["No lower state came from starting with parallel or opposed spins."]}, "run_times": {"relaxation_and_ground_state": ["The learned potential PET-MAD, first guess at the structure, which DFT may not use (8 atoms): 11 s on 4 vCPUs (AMD EPYC).", "Our DFT code, r²SCAN single point, 12 runs (8 atoms): from 8 s (294 k-points, light settings) to 20 s (294 k-points, spin-polarised, light settings) on 4 vCPUs (AMD EPYC), summing to 2.8 min.", "Our DFT code, r²SCAN relaxation (8 atoms, 294 k-points, 6 steps): 15 s on 4 vCPUs (AMD EPYC).", "Our DFT code, r²SCAN relaxation (8 atoms, 648 k-points, 4 steps): 11 s on 16 vCPUs (AMD EPYC).", "Our DFT code, r²SCAN single point with band energies (8 atoms, 384 k-points, bands at 160 k-points): 16 s on 4 vCPUs (AMD EPYC).", "Our DFT code, r²SCAN single point with density of states (8 atoms, 144 k-points, 1,152-point k-mesh for the density of states): 15 s on 4 vCPUs (AMD EPYC).", "Our DFT code, r²SCAN+SOC single point with density of states (8 atoms, 144 k-points, 1,152-point k-mesh for the density of states): 15 s on 16 vCPUs (AMD EPYC).", "Together these used 22 vCPU-minutes."]}}